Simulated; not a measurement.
{"formula": "RuN2", "space_group": "Pnnm", "property": "phonon-limited electrical resistivity", "method": {"name": "Harmonic phonons and their coupling to the electrons by linear response in r²SCAN, without spin–orbit coupling, and then the Boltzmann equation, whose result our own script scales to the converged plasma energy", "program": "dft", "known_error": "In our tests it gave 0.35 to 1.6 times the measured resistivities of 37 compounds, and typically 0.85 times."}, "notes": ["The mesh of phonons stands for a supercell 12 Å wide. The electrons' smearing of 0.4 eV, with which the phonons were calculated, can hide a weak charge-density wave. For the sums over the Fermi surface, the phonons and their coupling were interpolated onto a much denser mesh.", "The resistivity that is given without an axis is the inverse of the conductivity's mean over directions, the mean free path is a mean too, and the plasma energy a root mean square.", "In our tests on 20 superconductors, λ in r²SCAN was typically 1.5 times the value inferred from experiment."], "caution": "Some of these results are doubtful; see the notes after them.", "structure": {"cell": {"a": 4.065, "b": 4.889, "c": 2.71}, "sites": [["Ru", "2a", 0, 0, 0], ["N", "4g", 0.1218, 0.409, 0]], "relaxed_in": "r²SCAN", "starting_structure": "a calculated one from the Open Quantum Materials Database"}, "values": {"resistivity_300K_microohm_cm": 32, "resistivity_by_axis_300K_microohm_cm": {"a": 22, "b": 35, "c": 52}, "resistivity_rise_300K_percent_per_K": 0.47, "resistivity_77K_microohm_cm": 2.6, "resistivity_of_8nm_wire_along_best_of_three_axes_300K_microohm_cm": 34, "current_weighted_mean_free_path_300K_nm": 5.5, "drude_lifetime_300K_fs": 9.5, "electronic_thermal_conductivity_by_wiedemann_franz_300K_W_per_m_K": 23, "plasma_energy_eV": 4.0, "plasma_energy_by_axis_eV": {"a": 4.7, "b": 3.9, "c": 3.3}, "root_mean_square_fermi_speed_1e6_m_per_s": 0.41, "states_of_both_spins_at_fermi_level_per_eV_per_atom": 0.33, "electron_phonon_coupling_lambda": 0.6, "transport_electron_phonon_coupling": 0.62, "phonon_energy_below_which_half_of_the_transport_coupling_lies_meV": 31, "phonon_energy_below_which_half_of_the_resistivity_at_77K_lies_meV": 20}, "ground_state": {"method": "r²SCAN", "program": "dft", "energy_above_hull_meV_per_atom": 270, "magnetic_order": "none"}, "notes_on_the_results": {"notes": ["In μΩ cm, the resistivity is 1207 times the transport coupling, λ_tr, over the square of the plasma energy in eV, times 0.77 for how fully 300 K excites the phonons, and times 0.90 for the rest: the current favours the states that scatter least, and the bands change within kT of the Fermi level. The rise with temperature and the value at 77 K are by Ziman's formula, which at 77 K lay 10 to 80% above the full Boltzmann equation in our tests.", "The wire is a square one along a, the best of three directions at right angles, whose walls scatter every electron diffusely. Wires in other directions may differ: in our two tests on cubic metals, they gave up to 7% more in NiAl, and about twice as much in ReO₃.", "The mean free path isn't scaled to the converged plasma energy, and its convergence with the mesh for the Fermi surface wasn't checked. With an eighth of the points on the mesh for the Fermi surface, the resistivity comes out within 1%, and the wire's differs by under 1%. The full mesh's density of states is within 3% of the converged one. The phonons' own mesh wasn't refined. The phonons were calculated directly at none of the wavevectors that would double the primitive cell, so an instability there could be missed."]}, "run_times": {"this_property": ["r²SCAN single point, 2 runs (6 atoms): 6 s (168 k-points) and 14 s (1,512 k-points) on 4 vCPUs (AMD EPYC).", "r²SCAN relaxation (6 atoms, 700 k-points, 4 steps): 13 s on 4 vCPUs (AMD EPYC).", "r²SCAN DFPT electron–phonon coupling with its ground state, Boltzmann resistivity and Eliashberg equations (6 atoms, 1,215 k-points, 45-point q-mesh, 23,040-point fine k- and q-mesh): 12 min on 60 vCPUs (Intel Xeon).", "Together these used 12 vCPU-hours."]}}